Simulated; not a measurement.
{"formula": "KZn4P3", "space_group": "R-3m", "property": "point defect", "of": {"defect": "Ni on Zn's site", "site": ["Zn", "6c", 0, 0, 0.1964]}, "method": {"name": "r²SCAN supercell at one k-point, searched from several starting structures in PBEsol, corrected for its size, and set against HSE06's band edges", "program": "VASP 6.6.1, with our DFT code for the band edges and the permittivity, and pydefect 0.10.1 for the correction", "known_error": "Twenty-nine levels of Ti to Cu, nearly all in tetrahedral semiconductors, were 0.2 eV from measured ones on average, but both in gaps of over 3.5 eV were 0.8 too high; formation energies were 0.5 eV off for Schottky and Frenkel pairs, nearly all in halides, and a like calculation of neutral oxygen vacancies was 0.8 eV off."}, "notes": ["Where Ni has a partly filled d or f shell, its levels are less sure, since r²SCAN misplaces such a shell.", "An electron that might trap itself beside it wasn't sought. Only the nearest neighbours are listed, so longer bonds may be left out."], "caution": "Some of these results are doubtful; see the notes after them.", "values": {"host_band_gap_eV": 1.2, "stable_charges": [0, -1, -2], "transition_levels": [{"charges": "0/-1", "above_valence_band_eV": 0.07, "below_conduction_band_eV": 1.12}, {"charges": "-1/-2", "above_valence_band_eV": 0.83, "below_conduction_band_eV": 0.37}], "formation_energy_with_fermi_level_at_valence_band_top_eV": {"0": 1.24, "-1": 1.31, "-2": 2.14}, "formation_energy_with_fermi_level_in_mid_gap_eV": 0.71, "growth_for_these_energies": {"favours_the_defect": "most", "chemical_potentials_from_elements_at_0_K_eV": {"Ni": -0.58, "Zn": -0.23}, "in_equilibrium_with": ["solid Ni₂P from Alexandria", "solid Ni₅P₄ from the Materials Project", "solid KZnP from the Materials Project"]}, "unpaired_electrons": {"0": 2, "-1": 1, "-2": 0}, "capture_of_a_carrier": {"charge_before": -2, "captures": "hole", "zero_phonon_line_eV": 0.83, "relaxation_energy_eV": 0.3, "mean_phonon_energy_meV": 25, "huang_rhys_factor": 12.4, "classical_barrier_to_nonradiative_capture_eV": 0.22, "emission_peak_if_radiative_eV": 0.52, "emission_width_at_300_K_eV": 0.31}}, "structure": {"cell": {"a": 4.015, "c": 34.23}, "sites": [["K", "3a", 0, 0, 0], ["Zn", "6c", 0, 0, 0.1964], ["Zn", "6c", 0, 0, 0.4134], ["P", "3b", 0, 0, 0.5], ["P", "6c", 0, 0, 0.265]], "relaxed_in": "r²SCAN", "starting_structure": "a measured one from the Crystallography Open Database"}, "ground_state": {"method": "r²SCAN", "program": "our DFT code", "energy_above_hull_meV_per_atom": 0, "magnetic_order": "none"}, "notes_on_the_results": {"notes": ["Charges from +2 to −2 were calculated, in a supercell of 56 atoms whose images lie 10.6 Å apart. There, at one mean-value k-point, away from Γ, VASP relaxed 25 defect structures with PBEsol, and then, with r²SCAN, the best at each charge that the defect held. A relaxation stops, often at its first step in the second functional, once it is predicted to gain under 4 meV more in the first or 8 meV in the second, and that gain is counted. One that runs out of steps may have up to 50 meV left. The size correction (after Kumagai and Oba) uses a static permittivity of 18 to 29 by axis. Of two sites it is on the one that is lowest at a charge of 0, by 0.56 eV in PBEsol. Its other charges were started only there, and on another site its levels may differ.", "Aligned by the mean electrostatic potential, HSE06's valence-band top lies 0.28 eV below r²SCAN's, and its conduction-band bottom 0.18 eV above r²SCAN's, whose gap is 0.73 eV with the supercell's settings. Unless it is said below, a deep level stays put while those edges move, so its depth changes by that edge's shift.", "At a charge of 0 the hole has a wide orbital made of the band's own states, so that hole's energy is counted from the valence-band top, and moves with it from r²SCAN to HSE06.", "At a charge of 0, with two unpaired electrons and 54% of the atoms' spin on one Ni, it has 4 P at 2.35 to 2.44 Å and 3 Zn at 2.71 to 2.76 Å, where Zn had 4 P at 2.35 to 2.53 Å, and lies 0.3 Å off the site. At a charge of −1, with one unpaired electron and 68% of the atoms' spin on one Ni, it has 4 P at 2.35 to 2.47 Å and 3 Zn at 2.62 to 2.69 Å, where Zn had 4 P at 2.35 to 2.53 Å, and lies 0.4 Å off the site. At a charge of −2, it has 4 P at 2.32 to 2.64 Å and 3 Zn at 2.51 to 2.66 Å, where Zn had 4 P at 2.35 to 2.53 Å, and lies 0.4 Å off the site.", "At a charge of −2 the defect can capture a hole from the valence-band top, which frees 0.83 eV. The atoms then move, by 2.7 amu^½ Å in mass-weighted distance, and give 0.30 eV to phonons, so the emission peaks at 0.52 eV. Of that relaxation, 0.14 eV is the correction for the cell's size, mostly for the ions' polarisation beyond it. The motion and its forces are only those within the cell. By the forces that set off that motion, the phonons' mean energy is 25 meV, and so the Huang–Rhys factor is 12. That makes the band 0.20 eV wide at half its height in the cold, and 0.31 eV at 300 K. The two states' parabolas cross 0.22 eV up, which is the classical barrier to capture without light. Any error in HSE06's gap passes into these energies. Stiff modes rule the phonons' mean energy, so the Huang–Rhys factor is a lower bound. This isn't the light of a transition within Ni's own d or f shells, which wasn't calculated. In our tests in GaN, this method's emission peaks were 0.15 to 0.9 eV too low.", "These numbers aren't settled, and are only for information. With the Fermi level at the valence-band top, the formation energy came out at 1.59 eV at a charge of +2.", "With the Fermi level at the valence-band top, the formation energy is 1.33 eV at a charge of +1. By these runs that charge is never stable, and in a larger cell the defect may not keep it.", "With the Fermi level less than 0.13 eV below the conduction-band bottom its energy is below zero, so it would form until it had pushed the Fermi level back.", "The remaining notes are on the crystal's structure and ground state.", "Learned potentials relaxed some other structures of this formula and put them higher, and DFT didn't calculate them, so one may still be lower.", "At its size, the gap in r²SCAN is typically 20 to 40% too narrow, by our tests, and can be under half the real one."]}, "run_times": {"this_property": ["Our DFT code, r²SCAN single point (8 atoms, 100 k-points): 7 s on 4 vCPUs (Intel Xeon).", "Our DFT code, HSE06 single point with band energies (8 atoms, 98 k-points, bands at 1 k-point): 18 s on 16 vCPUs (AMD EPYC).", "Our DFT code, r²SCAN single point with band energies (8 atoms, 98 k-points, bands at 4 k-points): 7 s on 4 vCPUs (Intel Xeon).", "Our DFT code, r²SCAN DFPT Γ-point phonons, permittivity and Born charges with their ground state (8 atoms, 169 k-points, 512-point k-mesh for the density and further k-points of its own for the field's response): 2.1 min on 16 vCPUs (Intel Xeon).", "pydefect, finite-size charge corrections, 28 runs: 2 to 3 s each on 4 vCPUs, summing to 67 s.", "Its runs, timed or not, include those on the perfect crystal, and any on an element, but not those behind its hull of competing phases."]}}